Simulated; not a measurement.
{"formula": "Cs2HgF", "space_group": "C2/m", "property": "orbital make-up of the electronic states", "method": {"name": "r²SCAN+rVV10, with Löwdin's projections of the states", "program": "our DFT code", "known_error": "In our tests on 61 crystals, our DFT code and VASP agreed within 0.05 eV on a centre and 1 point on a share nine times in ten, but another choice of orbitals often changes a share by 10 to 60% of itself, and typically moves a centre by 0.1 eV, or by 0.3 for an early metal's d and 0.7 for a metal's p."}, "notes": ["Our DFT code projects the states on free atoms' orbitals, made orthogonal by Löwdin's method, and our own script averages over energy, so counts and shares are approximate.", "A shell's centre is the mean energy of the middle 80% of its filled states, over all its element's atoms, and its marks are the means around their 10% and 90% points. Its count includes its share of the bonds, so a formally empty shell has one too.", "What a shell has below the lowest energy that is counted, as in the 2s bands of N, O and F, is left out, so its count can be short.", "Energies are from the Fermi level, and states are counted down to −12 eV, or −17 for Cs 5p and Hg 5d. A shell may have gaps between its marks, so its centre is a mean and needn't be a level. Weight in a distant band can pull a mark far out, and the centre too.", "Densities of states are of both spins, and are converged to about 5%, except beside narrow peaks and in dips. Those at the Fermi level are averaged over about 0.1 eV, so beside a steep edge they take in its tail.", "The empty d shell of Cs isn't projected on, though those of Ca, Sr and Ba are. So the other atoms' figures take in part of that weight, and can read up to about a fifth higher than they would beside one of those three.", "These states are calculated without spin–orbit coupling, which would split Cs 5p and Hg 5d."], "caution": "Some of these results are doubtful; see the notes after them.", "structure": {"cell": {"a": 21.948, "b": 5.932, "c": 4.724, "beta": 95.59}, "sites": [["Cs", "4i", 0.0879, 0, 0.3003], ["Cs", "4i", 0.2889, 0, 0.7827], ["Hg", "4i", 0.4598, 0, 0.2321], ["F", "4i", 0.2149, 0, 0.2486]], "relaxed_in": "r²SCAN+rVV10", "starting_structure": "a calculated one from the Alexandria database"}, "values": {"filled_shells": {"Cs 5p": {"electrons_per_atom": 6.0, "centre_eV": -10.54, "lower_mark_eV": -10.9, "upper_mark_eV": -10.0}, "Hg 5d": {"electrons_per_atom": 10.0, "centre_eV": -7.67, "lower_mark_eV": -8.2, "upper_mark_eV": -7.2}, "F 2p": {"electrons_per_atom": 5.9, "centre_eV": -5.47, "lower_mark_eV": -6.2, "upper_mark_eV": -5.3}}, "states_at_the_fermi_level_per_eV_per_atom": 0.54, "mean_states_per_eV_per_atom_in_ranges_from_the_fermi_level": {"−1.5 to 0 eV": 0.17, "−0.3 to 0 eV": 0.38, "0 to 0.3 eV": 0.48, "0 to 1.5 eV": 0.48}, "shares_at_the_fermi_level_percent": {"the rest": 99}, "states_at_the_fermi_level_per_eV_per_atom_of_its_element": {"Hg 5d": 0.004, "F 2p": 0.007}}, "ground_state": {"method": "r²SCAN+rVV10", "program": "our DFT code", "energy_above_hull_meV_per_atom": 52, "magnetic_order": "none"}, "notes_on_the_results": {"notes": ["Within 1.5 eV of the Fermi level the density of states, per eV and atom and averaged over about 0.1 eV, is highest (0.78) at +0.65 eV. It stays above half of that from +0.43 to +1.28 eV. Unaveraged, it is under 0.002, as in a gap or a very light band, from about −2.73 to −1.03 eV.", "The rest of the states lies in shells that aren't named, such as most elements' outer s, or in no orbital, as between the atoms. At the Fermi level it is so large that the named shells are a poor description. Most metals' empty p shells aren't projected on, so their neighbours' counts and shares take in part of that weight."]}, "run_times": {"this_property": ["Our DFT code, r²SCAN+rVV10 single point with density of states (8 atoms, 288 k-points, 2,016-point k-mesh for the density of states): 30 s on 16 vCPUs (AMD EPYC)."]}}